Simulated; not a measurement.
{"formula": "TlSrCdBr5", "space_group": "C2/c", "property": "relaxed structure and formation energy", "method": {"name": "r²SCAN+rVV10", "program": "our DFT code"}, "notes": ["A learned potential took the relaxation's first steps, and DFT finished it. No distortion of lower symmetry was looked for, except any that an order of spins or orbitals brings, so the crystal may be unstable against one.", "The values with spin–orbit coupling rest on a further run, with no atom moved. All the others leave it out. In our tests on six compounds, our DFT code and VASP differed by 0.01 eV per atom on average in the coupling's effect on the formation energy.", "The hull is built from a list of measured and predicted phases of these elements, in the same method. Most of those were relaxed by a learned potential and then loosely by DFT, which in a few left the potential's cell as it was.", "Without spin–orbit coupling, which lowers free atoms of Tl, Pb, Bi and Po, the cohesive energy is too high.", "A label such as Br1 counts that element's sites, in the structure's order.", "Our list of phases has no other structure of this formula, so none was compared.", "Without spin–orbit coupling, the gap in r²SCAN+rVV10 of a halide of Tl or Pb is typically about 10% too narrow.", "With spin–orbit coupling a gap in r²SCAN+rVV10 is usually too narrow, so it needn't be nearer the real one than the gap without."], "structure": {"cell": {"a": 9.492, "b": 12.829, "c": 10.351, "beta": 112.06}, "sites": [["Tl", "4e", 0, 0.3539, 0.25], ["Sr", "4a", 0, 0, 0], ["Cd", "4e", 0, 0.6773, 0.25], ["Br", "4e", 0, 0.1071, 0.25], ["Br", "8f", 0.1389, 0.2093, 0.626], ["Br", "8f", 0.1741, 0.4352, 0.9607]], "relaxed_in": "r²SCAN+rVV10", "before_relaxation": {"source": "a calculated one from the Alexandria database", "space_group": "C2/c", "cell": {"a": 9.84, "b": 13.057, "c": 10.869, "beta": 113.62}, "sites": [["Tl", "4e", 0, 0.341, 0.25], ["Sr", "4a", 0, 0, 0], ["Cd", "4e", 0, 0.678, 0.25], ["Br", "4e", 0, 0.0961, 0.25], ["Br", "8f", 0.1308, 0.2094, 0.627], ["Br", "8f", 0.1734, 0.4441, 0.9438]]}}, "values": {"formation_energy_eV_per_atom": -1.465, "energy_above_hull_meV_per_atom": 91, "cohesive_energy_eV_per_atom": 3.09, "band_gap_eV": 4.01, "gap_is_direct": false, "least_direct_gap_eV": 4.03, "density_g_per_cm3": 4.57, "volume_Å3_per_atom": 36.51, "magnetic_order": "none", "formation_energy_with_spin_orbit_eV_per_atom": -1.439, "band_gap_with_spin_orbit_eV": 3.88, "least_direct_gap_with_spin_orbit_eV": 3.92, "dimensions_of_bonding": 3, "is_polar": false, "nearest_neighbours_Å": {"Cd–Br": 2.6, "Sr–Br": 2.93, "Tl–Br": 3.17}, "neighbours": {"Tl": "5 Br (1 at 3.17, 2 at 3.28 and 2 at 3.48 Å) [4 more Br at 4.06 Å]", "Sr": "6 Br (2 at 2.93, 2 at 3.06 and 2 at 3.08 Å) [SrBr₆ octahedron, angles 80 to 100°]", "Cd": "4 Br (2 at 2.60 and 2 at 2.62 Å) [CdBr₄ tetrahedron, angles 100 to 116°]", "Br1": "2 Sr at 2.93 Å and 1 Tl at 3.17 Å", "Br2": "1 Cd at 2.60 Å, 1 Sr at 3.06 Å and 1 Tl at 3.28 Å", "Br3": "1 Cd at 2.62 Å, 1 Sr at 3.08 Å and 1 Tl at 3.48 Å"}, "lowest_mixture_of_other_formulas": [{"formula": "TlSr2Br5", "space_group": "P2_1/c", "share_of_atoms": 0.5, "formation_energy_eV_per_atom": -2.073, "structure_is_from": "the Materials Project"}, {"formula": "TlCdBr3", "space_group": "Pnma", "share_of_atoms": 0.312, "formation_energy_eV_per_atom": -1.033, "structure_is_from": "the Materials Project"}, {"formula": "CdBr2", "space_group": "P6_3mc", "share_of_atoms": 0.188, "formation_energy_eV_per_atom": -1.048, "structure_is_from": "the Materials Project"}], "energy_above_that_mixture_meV_per_atom": 91}, "notes_on_the_results": {"notes": ["Through its 5 Br, Tl shares edges with 2 Sr and 1 Cd, and corners with 2 Sr and 2 Cd. Through its 6 Br, Sr shares edges with 2 Tl, and corners with 2 Tl, 2 Sr (Sr–Br–Sr 124°) and 4 Cd. Through its 4 Br, Cd shares an edge with 1 Tl, and corners with 2 Tl and 4 Sr.", "The formation energy is relative to hcp Tl, fcc Sr (ferromagnetic in r²SCAN+rVV10, unlike the real metal; the moments lower that metal by about 8 meV per Sr atom), hcp Cd and solid Br₂.", "No moments survive from a start with parallel spins.", "The band gap is indirect, from Γ to a point near k = (0.22, 0, −0.17). At their nearest, the two edges' k-points lie 0.15 Å⁻¹ apart. The least direct gap lies at a point near k = (0.17, 0, −0.14). Here k is in the reciprocal axes of the conventional cell."], "on_the_method": {"known_error": "On compounds with a large volume per atom in our tests, it missed measured formation enthalpies by 0.06 eV per atom and volumes by 1.7% on average. Its competing phases and elements may have used any of our builds. Put on one zero, their energies agreed within 0.13 meV per atom in nine of ten, but about one magnetic run in fifty ended in another state."}}, "run_times": {"relaxation_and_ground_state": ["The learned potential PET-MAD, first guess at the structure, which DFT may not use (16 atoms): 15 s on 4 vCPUs (AMD EPYC).", "Our DFT code, r²SCAN+rVV10 single point (16 atoms, 18 k-points, spin-polarised): 7 s on 16 vCPUs (Intel Xeon).", "Our DFT code, r²SCAN+rVV10 single point (16 atoms, 12 k-points): 9 s on 4 vCPUs (Intel Xeon).", "Our DFT code, r²SCAN+rVV10 relaxation, 2 runs (16 atoms): 11 s (18 k-points, 6 steps) and 14 s (84 k-points, 2 steps) on 16 vCPUs (Intel Xeon).", "Our DFT code, r²SCAN+rVV10 single point with band energies, 2 runs (16 atoms, 18 k-points): 10 s (bands at 25 k-points) and 11 s (bands at 55 k-points) on 16 vCPUs (Intel Xeon).", "Our DFT code, r²SCAN+rVV10+SOC single point with band energies, 2 runs (16 atoms, 12 k-points): 14 s (bands at 13 k-points) and 20 s (with a search for the band edges over many further k-points) on 16 vCPUs (Intel Xeon).", "Together these used 25 vCPU-minutes."]}}